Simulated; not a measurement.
{"formula": "AgNi(O2)2", "space_group": "P-1", "property": "magnetocrystalline anisotropy and orbital moments", "method": {"name": "r²SCAN with spin–orbit coupling, by second variation with a local stand-in for r²SCAN's exchange–correlation kernel in the spins' response", "program": "dft", "known_error": "On 20 ferromagnetic metals in our tests, given their measured structures and orders, it had the measured easy direction for 15 and the anisotropy constant within a factor of two for 10, but another order can reverse its sign."}, "notes": ["The finest k-mesh has 2,880 points, with 80 empty bands and a smearing of 0.1 eV.", "The remaining notes are on the crystal's structure and ground state.", "r²SCAN+U can choose the wrong magnetic order, or give one to a crystal that really has none."], "caution": "The crystal's structure or ground state is in some doubt; see the notes after the results.", "values": {"anisotropy_constant_MJ_per_m3": null}, "structure": {"cell": {"a": 4.973, "b": 4.996, "c": 5.866, "alpha": 74.03, "beta": 67.68, "gamma": 89.39}, "sites": [["Ag", "2i", 0.0975, 0.3727, 0.2441], ["Ni", "2i", 0.4054, 0.1205, 0.7474], ["O", "2i", 0.0221, 0.2178, 0.7178], ["O", "2i", 0.2326, 0.9809, 0.1492], ["O", "2i", 0.3702, 0.7521, 0.6484], ["O", "2i", 0.4709, 0.5102, 0.7756]], "relaxed_in": "r²SCAN+U (U = 2.4 eV on Ni)", "starting_structure": "a calculated one from the Alexandria database"}, "ground_state": {"method": "r²SCAN+U", "program": "dft", "energy_above_hull_meV_per_atom": 158, "magnetic_order": "antiferromagnetic"}, "notes_on_the_results": {"notes": ["None of the figures below is given as a value, since it is an oxide or a halide that comes out as a metal, which is often false and then spoils the anisotropy.", "Spin–orbit coupling is added to the collinear state by second variation. In r²SCAN the spin moments within atomic spheres are Ag ±0.06, Ni ±1.51 μB. This calculation leaves out the U, so its moments and gap differ from the ground state's.", "The easiest direction comes out as [0.40 1 0.99]. Spins along [1 −0.21 −0.30] cost 0.045 meV per magnetic atom more, and along [0.31 1 −0.85], the hardest, 0.153. The barrier between the first two is K = 0.112 MJ/m³, to within about 0.087 from the k-points and their smearing.", "Orbital moments within atomic spheres, in second variation, with the spins along [0.40 1 0.99] and then along [1 −0.21 −0.30], and positive where parallel to the atom's spin: Ag 0.009 and 0.006; Ni 0.075 and 0.073 μB.", "In the calculated order, spins are opposed in all of the Ni–Ni pairs at 3.25 Å and in all at 3.35 Å. The real crystal's pattern can be another.", "The remaining notes are on the crystal's structure and ground state.", "The crystal comes out as a metal with its U, which suits insulators: a U favours moments, and an order of charges or orbitals that would open a gap can be missed."]}, "run_times": {"this_property": ["r²SCAN single point with force-theorem magnetic anisotropy, 2 runs (12 atoms, 360 k-points, spin-polarised): 2.2 min and 9.3 min (2,880-point k-mesh for the non-self-consistent bands) on 16 vCPUs (AMD EPYC).", "pymatgen, Ewald sums of magnetic dipoles: 1 s on 4 vCPUs (AMD EPYC).", "Together these used 3.1 vCPU-hours."]}}